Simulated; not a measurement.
{"formula": "C14H17BrN2", "space_group": "P2_1", "property": "refractive index and optical absorption", "method": {"name": "r²SCAN+rVV10 by independent particles, moved to HSE06's gap, without excitons, local fields, phonons or spin–orbit coupling", "program": "dft", "known_error": "In our tests on three crystals of molecules or rare-gas atoms the refractive index was 6 to 9% too high, partly because their relaxed cells are denser than the measured ones."}, "notes": ["Local fields, which are strong in a molecule or a molecular ion, would lower the index most along its bonds, and can halve the birefringence.", "The onsets rest on HSE06's gap, which is too narrow in such crystals, and leave out excitons, which lower a real edge and so take back much of that error, or reverse it. In our two tests, that gap lay 0.3 and 0.4 eV above the measured edge of absorption.", "The remaining notes are on the crystal's structure and ground state.", "In a crystal of molecules, the gap in r²SCAN+rVV10 was typically 35 to 45% narrower than by G₀W₀ in our tests."], "caution": "Some of these results are doubtful; see the notes after them.", "structure": {"cell": {"a": 6.092, "b": 7.743, "c": 13.931, "beta": 96.41}, "sites": [["C", "2a", -0.0087, 0, 0.0805], ["C", "2a", 0.0686, 0.9848, 0.178], ["C", "2a", 0.1313, 0.9658, 0.0103], ["C", "2a", 0.2824, 0.5146, 0.2321], ["C", "2a", 0.2865, 0.9356, 0.2064], ["C", "2a", 0.2891, 0.904, 0.7111], ["C", "2a", 0.3108, 0.7511, 0.3551], ["C", "2a", 0.3474, 0.9136, 0.0381], ["C", "2a", 0.3704, 0.3784, 0.184], ["C", "2a", 0.378, 0.9246, 0.3119], ["C", "2a", 0.3769, 0.0416, 0.6635], ["C", "2a", 0.4079, 0.5979, 0.3083], ["C", "2a", 0.4144, 0.8233, 0.7878], ["C", "2a", 0.4234, 0.898, 0.1355], ["H", "2a", 0.0398, 0.5147, 0.7673], ["H", "2a", 0.0729, 0.9803, 0.9344], ["H", "2a", 0.1144, 0.5576, 0.2109], ["H", "2a", 0.1772, 0.541, 0.9413], ["H", "2a", 0.1305, 0.7411, 0.3469], ["H", "2a", 0.1227, 0.8606, 0.6869], ["H", "2a", 0.1563, 0.0622, 0.385], ["H", "2a", 0.2706, 0.3132, 0.1255], ["H", "2a", 0.2804, 0.8417, 0.4919], ["H", "2a", 0.2747, 0.1042, 0.6046], ["H", "2a", 0.3455, 0.1809, 0.3423], ["H", "2a", 0.3469, 0.6346, 0.4908], ["H", "2a", 0.3462, 0.7165, 0.8251], ["H", "2a", 0.4078, 0.3568, 0.8429], ["H", "2a", 0.4569, 0.8864, 0.9838], ["H", "2a", 0.4412, 0.4238, 0.6845], ["H", "2a", 0.4573, 0.2882, 0.522], ["N", "2a", 0.3184, 0.0655, 0.3735], ["N", "2a", 0.378, 0.7538, 0.4613], ["Br", "2a", 0.1163, 0.407, 0.5076]], "relaxed_in": "r²SCAN+rVV10", "starting_structure": "a measured one from the Crystallography Open Database"}, "values": {"refractive_index_at_long_wavelengths": 1.74, "electronic_permittivity": 3.03, "refractive_index_at_589_nm": 1.78, "refractive_index_at_589_nm_by_polarisation": {"along b": 1.68, "at 35° from c": 1.79, "at 41° from a": 1.86}, "birefringence_at_long_wavelengths": 0.155, "birefringence_at_589_nm": 0.172, "abbe_number": 27, "onset_of_direct_absorption_at_1_per_μm_eV": 4.96, "onset_above_band_gap_eV": 0.21, "onset_of_direct_absorption_at_10_per_μm_eV": 5.2, "direct_absorption_at_589_nm_per_μm": 0, "efficiency_of_an_ideal_solar_cell_0.5_μm_thick_by_direct_absorption_percent": 0.0}, "ground_state": {"method": "r²SCAN+rVV10", "program": "dft", "energy_above_hull_meV_per_atom": 138, "magnetic_order": "none"}, "notes_on_the_results": {"notes": ["Every transition is moved up by 0.83 eV, which makes the least direct gap 4.75 eV, as in HSE06. That is also its band gap.", "The transition across r²SCAN+rVV10's least direct gap, at Γ, is weak: its Kane energy 2|p|²/m is 0.01 eV, as a mean over polarisations. The first transition at that point whose mean Kane energy is 1 eV or more lies 1.03 eV higher.", "Some polarisation reaches 1 per μm at 4.93 eV, and at 5.03 eV all of them do, a spread of 0.10 eV. The first polarisation lies at 17° from a and the last along b, 90° apart.", "Up to 12 eV, the mean ε₂, smoothed by 0.1 eV, has a peak of 7.3 at 6.2 eV.", "Spin–orbit coupling, which is left out, narrows the band gap by 0.06 eV, and may move the onsets by as much.", "The remaining notes are on the crystal's structure and ground state.", "Its volume ends 6% smaller than in the measured structure from which it began. The calculation leaves out thermal and zero-point expansion."]}, "run_times": {"this_property": ["HSE06 single point with band energies (68 atoms, 12 k-points, bands at 6 k-points): 18 s on 32 vCPUs (AMD EPYC).", "r²SCAN+rVV10 single point with independent-particle optics (68 atoms, 30 k-points, 251 bands, k·p interpolation between the k-points): 43 s on 16 vCPUs (AMD EPYC).", "r²SCAN+rVV10 single point with independent-particle optics (68 atoms, 30 k-points, 1 k-point for the optics, 102 empty bands): 35 s on 16 vCPUs (AMD EPYC).", "Together these used 30 vCPU-minutes."]}}